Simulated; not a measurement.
{"formula": "CuHg2AlS4", "space_group": "I-4", "property": "point defect", "of": {"defect": "N on S's site"}, "method": {"name": "HSE06 supercell at one k-point, with the atoms held where r²SCAN left them after a search in PBEsol, and corrected for its size", "program": "VASP 6.6.1, with our DFT code for the band gap and the permittivities, and pydefect 0.10.1 for the correction"}, "notes": ["Charges from +3 to −1 were calculated, in a supercell of 48 atoms whose images lie 10.5 Å apart. There, at one mean-value k-point, away from Γ, VASP relaxed 16 defect structures with PBEsol, and then, with r²SCAN, the best at each charge that the defect held. A relaxation stops, often at its first step in the second functional, once it is predicted to gain under 4 meV more in the first or 8 meV in the second, and that gain is counted. One that runs out of steps may have up to 50 meV left. The size correction (after Kumagai and Oba) uses a static permittivity of 14.1 to 19.0 by axis, from our DFT code's perturbation theory with r²SCAN. That functional gives this crystal a direct gap of only 0.50 eV, so the permittivity is a rough one, from a coarse k-mesh that avoids the points of high symmetry.", "Only the nearest neighbours are listed, so longer bonds may be left out.", "The remaining notes are on the crystal's structure and ground state.", "r²SCAN puts Cu's and Ag's filled d levels too high, so such a compound's gap is typically 0.6 to 1.1 eV too narrow, and can close."], "caution": "Some of these results are doubtful; see the notes after them.", "values": {"host_band_gap_eV": 1.33, "stable_charges": null, "transition_levels": [{"charges": "+2/0", "above_valence_band_eV": null, "below_conduction_band_eV": null}, {"charges": "0/-1", "above_valence_band_eV": 0.36, "below_conduction_band_eV": 0.97}]}, "structure": {"cell": {"a": 5.648, "c": 10.938}, "sites": [["Cu", "2a", 0, 0, 0], ["Hg", "2b", 0, 0, 0.5], ["Hg", "2c", 0, 0.5, 0.25], ["Al", "2d", 0, 0.5, 0.75], ["S", "8g", 0.2057, 0.2531, 0.8745]], "relaxed_in": "r²SCAN", "starting_structure": "a calculated one from the Alexandria database"}, "ground_state": {"method": "r²SCAN", "program": "our DFT code", "energy_above_hull_meV_per_atom": 16, "magnetic_order": "none"}, "notes_on_the_results": {"notes": ["VASP then ran HSE06 on four of the defect's structures and on the perfect cell, with the atoms held. Those are the states that were stable in r²SCAN or might become so, and the hybrid hasn't tested any other charge. The valence-band top is the perfect cell's highest level, moved by r²SCAN's step from its k-point to the true top, and the gap of 1.3 eV is HSE06's by our DFT code. These values leave out spin–orbit coupling, which narrows the ground state's gap by 0.03 eV.", "The study in r²SCAN has these doubts. The closed shell at a charge of +1 came out unstable beside a stable open one, from whose structure it wasn't started. So a lower form or spin of it may have been missed, and its energy and levels aren't settled. The hybrid ran only on its structures, so a level beside a charge of +1 isn't settled here either.", "As the Fermi level rises through the gap, the defect's charge seems to go from +2 to 0, then −1. (+2/0) isn't settled, and came out 0.03 eV above the valence-band top and 1.30 eV below the conduction-band bottom. It takes more than one electron at once (negative U), and there the charge +1 lies 0.14 eV higher. (0/−1) lies 0.36 eV above the valence-band top and 0.97 eV below the conduction-band bottom.", "Counting from the valence-band top, the study from r²SCAN's energies, in the same gap, has (+2/−1) at 0.18 eV. Not all of that study's levels are settled.", "At a charge of −1, it has 1 Al at 1.83 Å, 1 Cu at 1.97 Å and 2 Hg at 2.22 Å, where S had 1 Al at 2.27 Å, 1 Cu at 2.30 Å and 2 Hg at 2.57 Å. At a charge of 0, with one unpaired electron and 55% of the atoms' spin on one Cu, it has 1 Al at 1.84 Å, 1 Cu at 1.96 Å and 2 Hg at 2.23 Å, where S had 1 Al at 2.27 Å, 1 Cu at 2.30 Å and 2 Hg at 2.57 Å. At a charge of +2, with one unpaired electron and 59% of the atoms' spin on one Cu and one N, it has 1 S at 1.77 Å, 1 Al at 1.88 Å, 1 Cu at 2.01 Å and 1 Hg at 2.33 Å, where S had 1 Al at 2.27 Å, 1 Cu at 2.30 Å and 2 Hg at 2.57 Å (of which 1 Hg is now 4.21 Å away), and lies 1.1 Å off the site, and one S atom has moved 0.9 Å towards the defect's site.", "That near the valence-band top, and at so high a charge, (+2/0) may not lie in the gap at all, given the error of the correction for the cell's size."], "on_the_method": {"known_error": "Only two deep acceptors' levels were checked, which were 0.06 and 0.13 eV deeper than measured."}}, "run_times": {"this_property": ["Our DFT code, r²SCAN single point (8 atoms, 4×4×4 k-mesh): 11 s on 4 vCPUs (Intel Xeon Platinum 8259CL).", "Our DFT code, HSE06 single point with band energies (8 atoms, 5×5×5 k-mesh, bands at 1 k-point): 36 s on 16 vCPUs (AMD EPYC).", "Our DFT code, r²SCAN single point with band energies (8 atoms, 5×5×5 k-mesh, bands at 4 k-points): 7 s on 4 vCPUs (Intel Xeon).", "Our DFT code, r²SCAN DFPT permittivity and Born charges with their ground state (8 atoms, 4×4×4 k-mesh): 10 min on 4 vCPUs (Intel Xeon Platinum 8259CL).", "Our DFT code, r²SCAN DFPT Γ-point phonons with their ground state (8 atoms, 4×4×4 k-mesh): 30 min on 4 vCPUs (Intel Xeon Platinum 8259CL).", "pydefect, finite-size charge corrections, 20 runs: 2 to 4 s each on 4 vCPUs, summing to 63 s.", "Its runs, timed or not, include those on the perfect crystal, and the semilocal search for the defect's structures."]}}